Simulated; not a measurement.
{"formula": "Li4RhO4", "space_group": "P-1", "property": "relaxed structure and formation energy", "method": {"name": "r²SCAN", "program": "dft", "known_error": "On oxides and halides in our tests, it missed measured formation enthalpies by 0.07 eV per atom and volumes by 1% on average. Its competing phases and elements may have used any of our builds. Put on one zero, their energies agreed within 0.13 meV per atom in nine of ten, but about one magnetic run in fifty ended in another state."}, "notes": ["A learned potential took the relaxation's first steps, and DFT finished it. No distortion of lower symmetry was looked for, except any that an order of spins or orbitals brings, so the crystal may be unstable against one.", "The hull is built from a list of measured and predicted phases of these elements, in the same method. Most of those were relaxed by a learned potential and then loosely by DFT, which in a few left the potential's cell as it was.", "In our tests the cohesive energies of 22 transition metals missed by 0.4 eV per atom on average, and a compound carries its elements' errors in proportion.", "A label such as Li1 counts that element's sites, in the structure's order.", "The formation energy is relative to bcc Li, fcc Rh and O₂ molecules.", "The calculation leaves out spin–orbit coupling, which is strong on Rh, and can change or remove the moments, and with them the order and any gap.", "r²SCAN can choose the wrong magnetic order, or give one to a crystal that really has none."], "caution": "Some of these results are doubtful; see the notes after them.", "structure": {"cell": {"a": 3.068, "b": 5.012, "c": 6.201, "alpha": 80.95, "beta": 75.92, "gamma": 89.22}, "sites": [["Li", "2i", 0.3115, 0.9038, 0.3838], ["Li", "2i", 0.3972, 0.3684, 0.1925], ["Rh", "1a", 0, 0, 0], ["O", "2i", 0.1483, 0.8575, 0.7047], ["O", "2i", 0.441, 0.7528, 0.1099]], "relaxed_in": "r²SCAN", "before_relaxation": {"source": "a calculated one from the Alexandria database", "space_group": "C2/m", "cell": {"a": 9.916, "b": 3.039, "c": 7.256, "beta": 123.73}, "sites": [["Li", "4i", 0.2067, 0, 0.8172], ["Li", "4i", 0.3585, 0, 0.6175], ["Rh", "2a", 0, 0, 0], ["O", "4i", 0.219, 0, 0.2955], ["O", "4i", 0.4228, 0, 0.1125]]}}, "values": {"formation_energy_eV_per_atom": -1.718, "energy_above_hull_meV_per_atom": 0, "cohesive_energy_eV_per_atom": 4.29, "band_gap_eV": 0.14, "gap_is_direct": false, "least_direct_gap_eV": 0.22, "density_g_per_cm3": 3.54, "volume_Å3_per_atom": 10.14, "magnetic_order": "ferromagnetic", "kind_of_order_is_decided_in_this_method": false, "net_moment_μB_per_formula_unit": 1.0, "dimensions_of_bonding": 3, "is_polar": false, "nearest_neighbours_Å": {"Li–O": 1.91, "Rh–O": 1.99}, "neighbours": {"Li1": "4 O at 1.91 to 1.97 Å [LiO₄, with angles of 94 to 150°]", "Li2": "4 O (1 at 1.91, 2 at 1.95 and 1 at 2.01 Å) [LiO₄, with angles of 92 to 127°]", "Rh": "6 O (2 at 1.99, 2 at 2.02 and 2 at 2.04 Å) [RhO₆ octahedron, angles 81 to 99°]", "O1": "5 Li at 1.91 to 1.97 Å and 1 Rh at 2.02 Å", "O2": "3 Li (1 at 1.91, 1 at 1.92 and 1 at 2.01 Å) and 2 Rh at 1.99 and 2.04 Å"}, "shortest_distances_of_other_pairs_Å": {"Li–Li": 2.37, "Li–Rh": 2.75, "Rh–Rh": 3.07}, "lowest_mixture_of_other_formulas": [{"formula": "Li2RhO3", "space_group": "C2/m", "share_of_atoms": 0.667, "formation_energy_eV_per_atom": -1.586, "structure_is_from": "the Materials Project"}, {"formula": "Li2O", "space_group": "Fm-3m", "share_of_atoms": 0.333, "formation_energy_eV_per_atom": -1.982, "structure_is_from": "the Materials Project"}], "energy_above_that_mixture_meV_per_atom": 0}, "notes_on_the_results": {"notes": ["The crystal's relaxation began in space group C2/m with 9 atoms in the primitive cell, and didn't keep that symmetry.", "Through its 4 O, Li1 shares edges with 3 Li and 2 Rh, and corners with 8 Li (Li–O–Li 103 to 177°) and 1 Rh. Through its 4 O, Li2 shares edges with 2 Li and 2 Rh, and corners with 8 Li (Li–O–Li 104 to 177°) and 2 Rh. Through its 6 O, Rh shares edges with 8 Li and 2 Rh, and corners with 6 Li.", "No other structure of this formula was found to lie lower.", "The magnetic order is undecided, since an order that lay near or below parallel spins in rougher runs has no final run on this structure.", "The band gap is indirect, from the zone-boundary point k = (0, 0, 0.5) to a point near k = (0.3, 0.37, −0.08). Both edges of the gap belong to the minority spin. The least direct gap within one spin lies at a point near k = (0.29, 0.36, −0.1). Here k is in the reciprocal axes of the conventional cell.", "Without a U, the gap in r²SCAN of a compound with moments on an open d shell can be several times too narrow."]}, "run_times": {"relaxation_and_ground_state": ["The learned potential PET-MAD, first guess at the structure, which DFT may not use (9 atoms): 13 s on 4 vCPUs (AMD EPYC).", "r²SCAN single point, 2 runs (9 atoms): 4 s (108 k-points, spin-polarised) and 12 s (540 k-points, light settings) on 4 vCPUs.", "r²SCAN single point, 30 runs (spin-polarised): from 6 s (9 atoms, 540 k-points, light settings) to 75 s (36 atoms, 192 k-points) on 16 vCPUs (Intel Xeon), summing to 12 min.", "r²SCAN relaxation, 8 runs (spin-polarised): from 11 s (9 atoms, 432 k-points, 6 steps) to 69 s (36 atoms, 60 k-points, 8 steps) on 16 vCPUs, summing to 3.9 min.", "r²SCAN single point with band energies, 2 runs (9 atoms, 400 k-points, spin-polarised): 11 s (bands at 62 k-points) and 25 s (bands at 647 k-points) on 16 vCPUs (Intel Xeon).", "Together these used 4.4 vCPU-hours."]}}